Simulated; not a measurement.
{"formula": "C16H13NO2", "space_group": "P-1", "property": "refractive index and optical absorption", "method": {"name": "r²SCAN+rVV10 by independent particles, moved to HSE06's gap, without excitons, local fields, phonons or spin–orbit coupling", "program": "dft", "known_error": "In our tests on three crystals of molecules or rare-gas atoms the refractive index was 6 to 9% too high, partly because their relaxed cells are denser than the measured ones."}, "notes": ["Local fields, which are strong in a molecule or a molecular ion, would lower the index most along its bonds, and can halve the birefringence, though they hardly changed a carbonate's.", "The onsets rest on HSE06's gap, which is too narrow in such crystals, and leave out excitons, which lower a real edge and so take back much of that error, or reverse it. In our two tests, that gap lay 0.3 and 0.4 eV above the measured edge of absorption.", "Coordinates of k are in the reciprocal axes of the conventional cell.", "The remaining notes are on the crystal's structure and ground state.", "In a crystal of molecules, the gap in r²SCAN+rVV10 was typically 35 to 45% narrower than by G₀W₀ in our tests."], "values": {"refractive_index_at_long_wavelengths": 1.79, "electronic_permittivity": 3.21, "refractive_index_at_589_nm": 1.84, "refractive_index_at_589_nm_by_polarisation": {"at 42° from c": 1.62, "at 30° from b": 1.93, "at 7° from a": 1.95}, "birefringence_at_long_wavelengths": 0.3, "birefringence_at_589_nm": 0.335, "abbe_number": 23, "onset_of_direct_absorption_at_1_per_μm_eV": 4.55, "onset_above_band_gap_eV": 0.17, "onset_of_direct_absorption_at_10_per_μm_eV": 4.65, "direct_absorption_at_589_nm_per_μm": 0, "efficiency_of_an_ideal_solar_cell_0.5_μm_thick_by_direct_absorption_percent": 0.0}, "structure": {"cell": {"a": 7.781, "b": 7.749, "c": 10.257, "alpha": 74.54, "beta": 88.53, "gamma": 77.63}, "sites": [["C", "2i", 0.0127, 0.2194, 0.3872], ["C", "2i", 0.0336, 0.2771, 0.5025], ["C", "2i", 0.0442, 0.0744, 0.8461], ["C", "2i", 0.1363, 0.8149, 0.1634], ["C", "2i", 0.1497, 0.1089, 0.1877], ["C", "2i", 0.1636, 0.1617, 0.3188], ["C", "2i", 0.17, 0.7774, 0.6604], ["C", "2i", 0.1756, 0.7698, 0.8103], ["C", "2i", 0.1986, 0.2807, 0.5486], ["C", "2i", 0.1935, 0.6393, 0.1488], ["C", "2i", 0.2525, 0.9203, 0.183], ["C", "2i", 0.3291, 0.1646, 0.3662], ["C", "2i", 0.3475, 0.2238, 0.4802], ["C", "2i", 0.3743, 0.5711, 0.1507], ["C", "2i", 0.4322, 0.8542, 0.1825], ["C", "2i", 0.4913, 0.6781, 0.1662], ["H", "2i", 0.0826, 0.6766, 0.4449], ["H", "2i", 0.1017, 0.5588, 0.1331], ["H", "2i", 0.16, 0.6361, 0.8734], ["H", "2i", 0.2107, 0.3268, 0.6381], ["H", "2i", 0.1973, 0.2112, -0.0007], ["H", "2i", 0.2119, 0.9012, 0.6019], ["H", "2i", 0.263, 0.6601, 0.6408], ["H", "2i", 0.2974, 0.7969, 0.8425], ["H", "2i", 0.3682, 0.3741, 0.8365], ["H", "2i", 0.4224, 0.4355, 0.1368], ["H", "2i", 0.4449, 0.1218, 0.3121], ["H", "2i", 0.477, 0.2256, 0.5157], ["H", "2i", 0.4726, 0.0653, 0.8103], ["O", "2i", 0.1833, 0.1187, 0.8646], ["O", "2i", 0.1963, 0.2497, 0.0835], ["N", "2i", 0.0313, 0.908, 0.8339]], "relaxed_in": "r²SCAN+rVV10", "starting_structure": "a measured one from the Crystallography Open Database"}, "ground_state": {"method": "r²SCAN+rVV10", "program": "dft", "energy_above_hull_meV_per_atom": 169, "magnetic_order": "none"}, "notes_on_the_results": {"notes": ["Every transition is moved up by 0.81 eV, which makes the least direct gap 4.51 eV, as in HSE06. The band gap in HSE06 is 4.38 eV, and without phonons nothing is absorbed between the two.", "The transition across r²SCAN+rVV10's least direct gap, at the zone-boundary point k = (0.5, 0, −0.5), is forbidden or nearly so: its Kane energy 2|p|²/m is under 0.01 eV. The first transition at that point whose mean Kane energy is 1 eV or more lies 0.76 eV higher.", "Some polarisation reaches 1 per μm at 4.52 eV, and at 4.69 eV all of them do, a spread of 0.17 eV. The first polarisation lies at 30° from b and the last at 52° from c, 88° apart.", "Up to 12 eV, the mean ε₂, smoothed by 0.1 eV, has peaks of 5.6 at 5.7 eV and 1.3 at 7.6 eV.", "The remaining notes are on the crystal's structure and ground state.", "Its volume ends 7% smaller than in the measured structure from which it began. The calculation leaves out thermal and zero-point expansion."]}, "run_times": {"this_property": ["HSE06 single point with band energies (64 atoms, 12 k-points, bands at 6 k-points): 40 s on 16 vCPUs (Intel Xeon).", "r²SCAN+rVV10 single point with independent-particle optics (64 atoms, 40 k-points, 241 bands, k·p interpolation between the k-points): 68 s on 16 vCPUs (Intel Xeon).", "r²SCAN+rVV10 single point with independent-particle optics (64 atoms, 40 k-points, 1 k-point for the optics, 94 empty bands): 36 s on 16 vCPUs (Intel Xeon).", "Together these used 38 vCPU-minutes."]}}